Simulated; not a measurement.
{"material": "amorphous La₁₇Ta₁₃Bi₁₂Te₅₈ oxide", "family": "optical oxide films and glasses", "design": {"base": "Te", "second": "Ta", "second_percent": 13, "third": "La", "third_percent": 17, "fourth": "Bi", "fourth_percent": 12}, "nominal_atomic_percent": {"Bi": 4.11, "La": 5.82, "O": 65.75, "Ta": 4.45, "Te": 19.86}, "method": "One cell of this glass, which learned potentials quenched from the melt and DFT then relaxed. One cell's values scatter about the glass's. Springs kept the hot anions from pairing. So fast a quench leaves more disorder than a real glass has, and the composition may really crystallise or unmix. VASP then calculated the cells in r²SCAN+rVV10 at one k-point, without spin. A cell counts as relaxed if no force is over 0.15 eV/Å. A learned potential proposes how the ions follow a strain or a field, and directions in which it slides are pinned. That can leave one cell's modulus a fifth too high. The moduli are Voigt's averages, an upper bound. Neighbours are counted within 1.32 times the cation's usual distance to its three nearest anions, and their means are over the cations. The mean bond length averages each kind of bond's median. The formation energy is from the elements' crystals and molecules, whose runs had their own cutoff and k-meshes, with no correction. The electrons' responses are plain r²SCAN's. The spectrum is of independent electrons on a finer mesh, with the empty bands raised by HSE06's shift. Tauc's line is fitted where α is 30,000 to 200,000 per cm, and no gap is given where it ends well below the cells' lowest transitions. The index is at 633 nm, from ε∞ in a finite field, with that spectrum's dispersion.", "check_against_measurements": {"summary": "Against measurements on dense films and bulk glasses of oxides and oxynitrides, this method's mean error, and its root-mean-square error in a change, were: density 1% low and 5% (45 cases); Young's modulus 18% low and 21% (29 cases); index 1% high and 3% (34 cases); dielectric constant κ 3% low and 37% (76 cases); Tauc gap 13% low and 23% (31 cases, and 1 with no value). Over amorphous materials of all sorts, they were 1% high and 2% for 50 bond lengths, and 1% high and 13% for 53 coordination numbers. No formation energy or thermal conductivity was compared.", "properties": {"density": {"bar": "met", "least_change_taken_as_resolved": "12%"}, "Young's modulus": {"bar": "missed, with an error in a change of 21% (23% among films), against a bar of 11% and 64% for predicting no change", "least_change_taken_as_resolved": "26%"}, "refractive index": {"bar": "missed, with an error in a change of 4.1% among films, against a bar of 3.5% and 19% for predicting no change", "least_change_taken_as_resolved": "7%"}, "dielectric constant κ": {"bar": "missed, with an error in a change of 37% (45% among films), against a bar of 15% and 90% for predicting no change", "least_change_taken_as_resolved": "57%"}, "Tauc gap": {"bar": "missed, with an error in a change of 23%, against a bar of 9% and 39% for predicting no change", "least_change_taken_as_resolved": "26%"}, "mean bond length": {"bar": "missed, with an error in a change of 2.7% among films, against a bar of 2% and 22% for predicting no change", "least_change_taken_as_resolved": "4%"}, "mean coordination number": {"bar": "missed, with an error in a change of 13% (15% among films), against a bar of 10% and 69% for predicting no change", "least_change_taken_as_resolved": "17%"}}}, "atoms_in_the_cell": {"Bi": 4, "La": 6, "O": 65, "Ta": 4, "Te": 20}, "density_g_per_cm3": 6.311, "youngs_modulus_gpa": 49.428, "mean_coordination": 4.912, "mean_bond_length_angstrom": 2.162, "formation_energy_ev_per_atom": -1.86, "bulk_modulus_gpa": 41.513, "shear_modulus_gpa": 18.988, "hse06_gap_between_levels_at_gamma_ev": 4.037, "failures": ["It gave no response to a field. The electrons didn't reach self-consistency."], "structure_from_the_learned_potential": {"cubic_cell_side_angstrom": 11.56, "positions_angstrom": {"Bi": [[9.96, 10.379, 3.859], [2.431, 9.885, 5.043], [1.223, 6.285, 4.336], [6.378, 8.749, 5.003]], "La": [[5.361, 5.11, 4.901], [2.838, 9.601, 10.607], [3.259, 4.133, 1.585], [8.765, 0.775, 10.861], [9.297, 6.38, 2.564], [3.866, 0.905, 7.765]], "O": [[1.285, 0.496, 7.569], [2.436, 0.525, 10.244], [5.651, 7.271, 3.492], [7.993, 7.128, 4.738], [10.095, 5.416, 4.651], [0.664, 4.077, 5.65], [3.867, 11.079, 0.705], [2.703, 2.57, 3.406], [9.179, 10.326, 9.109], [4.468, 2.185, 1.077], [5.589, 10.725, 7.057], [7.746, 9.723, 3.134], [9.128, 9.451, 5.703], [2.692, 2.68, 6.77], [5.238, 7.229, 6.249], [7.109, 4.853, 0.072], [0.2, 10.958, 5.258], [3.868, 8.221, 1.095], [2.215, 9.095, 8.186], [8.346, 3.068, 5.717], [4.081, 2.428, 9.917], [4.832, 8.641, 8.736], [11.312, 1.172, 11.346], [4.351, 9.376, 4.058], [0.256, 5.896, 2.368], [10.748, 1.889, 6.387], [10.492, 2.73, 3.776], [3.329, 6.003, 3.124], [0.013, 0.677, 2.508], [5.648, 2.537, 7.823], [7.064, 5.21, 6.913], [8.59, 4.154, 2.325], [0.313, 10.537, 9.676], [2.375, 11.118, 3.248], [8.963, 0.442, 4.823], [6.264, 7.282, 10.406], [10.32, 1.11, 8.925], [1.792, 5.9, 0.171], [11.061, 4.946, 10.221], [3.074, 5.325, 5.704], [3.904, 4.769, 8.26], [8.096, 0.697, 7.443], [10.552, 7.963, 4.091], [7.1, 1.954, 3.503], [10.492, 7.289, 0.614], [4.666, 11.055, 9.595], [10.882, 8.325, 8.373], [3.428, 0.429, 5.458], [0.952, 2.784, 9.174], [9.895, 4.525, 7.169], [0.805, 7.689, 6.219], [7.728, 7.632, 1.276], [2.08, 8.207, 3.629], [8.682, 10.227, 0.497], [5.77, 4.312, 2.639], [6.407, 0.817, 11.185], [0.85, 8.1, 10.507], [8.445, 5.475, 9.221], [4.942, 2.779, 5.063], [1.521, 3.287, 0.224], [1.203, 10.158, 0.83], [4.47, 5.045, 11.134], [9.101, 1.419, 1.601], [8.919, 3.127, 10.667], [7.212, 8.298, 7.761]], "Ta": [[4.574, 0.952, 11.269], [0.647, 0.996, 9.733], [3.905, 7.843, 2.885], [10.383, 3.731, 5.394]], "Te": [[7.214, 9.441, 1.327], [1.14, 7.608, 8.075], [5.795, 6.241, 0.305], [9.773, 11.418, 7.587], [10.675, 9.149, 10.136], [2.186, 4.404, 7.078], [9.125, 4.942, 10.934], [10.711, 2.292, 1.899], [4.125, 1.479, 3.961], [5.844, 7.031, 8.102], [7.075, 3.094, 1.938], [5.229, 3.77, 9.202], [6.17, 10.071, 8.704], [1.315, 4.402, 10.301], [7.458, 1.388, 5.377], [9.583, 7.566, 5.712], [0.769, 7.267, 1.008], [0.853, 1.162, 5.823], [1.787, 0.185, 1.577], [8.209, 4.025, 7.828]]}}, "structure_relaxed_by_dft": {"cubic_cell_side_angstrom": 11.635, "positions_angstrom": {"Bi": [[10.039, 10.444, 3.879], [2.434, 9.96, 5.063], [1.22, 6.336, 4.374], [6.394, 8.789, 5.022]], "La": [[5.392, 5.134, 4.949], [2.811, 9.697, 10.685], [3.278, 4.121, 1.605], [8.865, 0.784, 10.971], [9.368, 6.413, 2.584], [3.833, 0.905, 7.844]], "O": [[1.262, 0.502, 7.59], [2.416, 0.485, 10.203], [5.652, 7.299, 3.544], [8.055, 7.196, 4.764], [10.184, 5.475, 4.688], [0.665, 4.145, 5.698], [3.849, 11.196, 0.69], [2.806, 2.589, 3.432], [9.232, 10.409, 9.142], [4.556, 2.198, 1.092], [5.569, 10.802, 7.118], [7.793, 9.832, 3.171], [9.188, 9.523, 5.725], [2.666, 2.684, 6.799], [5.286, 7.265, 6.312], [7.151, 4.902, 0.055], [0.208, 11.043, 5.272], [3.871, 8.278, 1.123], [2.234, 9.148, 8.284], [8.432, 3.054, 5.729], [4.133, 2.417, 10.014], [4.875, 8.698, 8.774], [11.388, 1.217, 11.389], [4.365, 9.42, 4.088], [0.251, 5.958, 2.408], [10.85, 1.935, 6.4], [10.601, 2.797, 3.769], [3.303, 6.042, 3.118], [0.03, 0.699, 2.519], [5.671, 2.479, 7.93], [7.072, 5.154, 6.966], [8.584, 4.222, 2.376], [0.264, 10.601, 9.784], [2.409, 11.202, 3.266], [9.084, 0.506, 4.768], [6.282, 7.309, 10.467], [10.374, 1.102, 8.952], [1.73, 5.904, 0.187], [11.093, 4.842, 10.353], [3.105, 5.316, 5.737], [3.919, 4.709, 8.308], [8.178, 0.671, 7.395], [10.61, 8.026, 4.124], [7.134, 1.998, 3.514], [10.563, 7.301, 0.638], [4.714, 11.118, 9.686], [10.983, 8.425, 8.385], [3.433, 0.463, 5.511], [0.978, 2.803, 9.233], [9.925, 4.561, 7.178], [0.876, 7.799, 6.251], [7.826, 7.736, 1.333], [2.083, 8.268, 3.658], [8.76, 10.326, 0.544], [5.784, 4.323, 2.663], [6.494, 0.788, 11.283], [0.803, 8.165, 10.574], [8.504, 5.43, 9.252], [4.985, 2.801, 5.138], [1.588, 3.306, 0.187], [1.221, 10.263, 0.857], [4.509, 5.064, 11.254], [9.204, 1.469, 1.623], [8.91, 3.129, 10.773], [7.248, 8.358, 7.799]], "Ta": [[4.663, 0.966, 11.348], [0.624, 1.011, 9.762], [3.902, 7.885, 2.91], [10.449, 3.765, 5.416]], "Te": [[7.3, 9.526, 1.365], [1.149, 7.681, 8.105], [5.833, 6.273, 0.297], [9.834, 11.466, 7.633], [10.737, 9.175, 10.165], [2.189, 4.416, 7.101], [9.148, 4.942, 10.984], [10.82, 2.308, 1.915], [4.193, 1.496, 4.049], [5.889, 7.105, 8.159], [7.107, 3.137, 1.963], [5.255, 3.757, 9.246], [6.179, 10.152, 8.743], [1.298, 4.43, 10.368], [7.562, 1.378, 5.354], [9.636, 7.641, 5.727], [0.756, 7.296, 1.024], [0.852, 1.167, 5.846], [1.824, 0.198, 1.611], [8.264, 4.009, 7.848]]}}, "run_times": ["melt and quench on the learned potential PET-MAD-S 1.6 (with VASP's single points, to correct its pressure), 6 runs (96 to 99 atoms): 6,396 to 6,713 s each on 4 vCPUs (AMD EPYC).", "r²SCAN+rVV10 relaxation in VASP, 6 runs (96 to 99 atoms): 636 to 3,826 s each on 16 vCPUs (AMD EPYC, Intel Xeon).", "r²SCAN response to a field in VASP, with no result: 8,351 s on 16 vCPUs (AMD EPYC).", "r²SCAN+rVV10 elastic constants in VASP, 6 runs (96 to 99 atoms): 763 to 3,165 s each on 16 vCPUs (AMD EPYC, Intel Xeon).", "HSE06 levels in VASP, 4 runs (97 to 99 atoms): 274 to 541 s each on 16 vCPUs (AMD EPYC, Intel Xeon).", "r²SCAN optical spectrum in VASP, 4 runs (97 to 99 atoms): 1,179 to 1,538 s each on 16 vCPUs (AMD EPYC, Intel Xeon).", "r²SCAN response to a field in VASP, 3 runs (97 to 99 atoms): 1,901 to 3,458 s each on 16 vCPUs (AMD EPYC, Intel Xeon).", "r²SCAN+rVV10 force constants in VASP, 3 runs (97 to 99 atoms): 799 to 1,214 s each on 16 vCPUs (AMD EPYC).", "r²SCAN response to a field in VASP (again, by damped steps, as the Born charges had missed their sum rule) (99 atoms): 4,094 s on 16 vCPUs (AMD EPYC)."]}